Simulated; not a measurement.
{"formula": "B6P", "space_group": "R-3m", "property": "the band gap in LAK, TASK, mTASK or HLE17, semilocal stand-ins for a hybrid", "method": {"name": "a meta-GGA made for gaps, starting from the crystal as relaxed in r²SCAN", "program": "VASP 6.6.1", "settings": {"functional": "LAK"}, "run_in": "LAK", "in_general": "Each meta-GGA is self-consistent on the ground state's structure and magnetic order, without spin–orbit coupling. Against measured gaps, our mean signed errors for s–p semiconductors and for insulators over 4.5 eV were: TASK +0.1 and −0.5 eV, mTASK +0.4 and +0.5, LAK −0.2 and −2.4, HLE17 −0.3 and −1.7, and r²SCAN −0.6 and −2.5. All were low for oxides with empty d shells, and TASK averaged −0.7 in oxides and fluorides. VASP gives the levels, and our own scripts find the band edges. Any check in GPAW calls Libxc through a wrapper of our own for LAK and HLE17, and makes some of its PAW files afresh."}, "structure": {"cell": {"a": 5.98, "c": 11.829}, "sites": [["B", "18h", 0.1046, 0.8954, 0.3826], ["B", "18h", 0.1555, 0.8445, 0.5284], ["P", "6c", 0, 0, 0.0949]], "relaxed_in": "r²SCAN", "starting_structure": "a calculated one from the Materials Project"}, "values": {"band_gap_in_LAK_in_eV": 2.9, "excess_of_the_least_direct_gap_over_the_band_gap_in_LAK_in_eV": 0.12}, "notes_on_the_results": {"notes": ["Band gap in LAK, by VASP, on the structure that r²SCAN gave: 2.90 eV, indirect, from the zone-boundary point k = (0, 0, 1.5) to the zone-boundary point k = (0.5, 0, 0.5). The least direct gap is 3.02 eV, at the zone-boundary point k = (0.5, 0, 0.5). Here k is in the reciprocal axes of the conventional cell.", "Band gap in r²SCAN itself, by our DFT code in the ground state: 2.67 eV, indirect, from the zone-boundary point k = (0, 0, 1.5) to the zone-boundary point k = (0.5, 0, 0.5)."]}, "run_times": {"this_calculation": ["VASP, LAK ground state and band-edge search (14 atoms, 80 k-points): 83 s on 16 vCPUs (AMD EPYC)."]}}